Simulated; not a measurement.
{"series": "Re on Mo's site in different crystals", "what_changes": "the host, in order of its band gap", "about": "These values are gathered from the members' own records, and the series may have further members that aren't given here. A pair of members is compared in the methods that have both. The methods disagree on it if two put it in opposite orders, each by more than any stated margin, and it's otherwise too close to tell if one is within that margin. Signs are counted likewise. A percentage is null where the mean size is within the margin. Agreement between methods doesn't show that they're right.", "quantities": [{"quantity": "the donor level, at which it stops being positive, in eV below the conduction-band bottom", "methods_and_checks": ["Each member is one guest atom in a supercell at one k-point, corrected for the cell's size, and usually by a larger cell in r²SCAN, which in narrow gaps has four. With VASP its structures were searched for in PBEsol and relaxed in r²SCAN, with rVV10 where that is named. The hybrids HSE06 and DD-RSH-CAM, in our DFT code, start mainly from those and from each other's, and r²SCAN's levels are set against HSE06's band edges, so the three aren't independent. Spin–orbit coupling is left out. Where an element has several sites, members may be on different ones. A value that isn't settled is left out, and the members' own records have further doubts. On 104 measured levels r²SCAN was 14% of the gap off on average, which passed our mark. It missed on 3d metals on a site and in Ge. On 105 measured levels HSE06 was 13% of the gap off on average, which passed our mark. It missed on 3d metals on a site, on interstitials and in Ge. On 98 measured levels DD-RSH-CAM was 16% of the gap off on average, which passed our mark. It missed on 3d metals on a site, on interstitials, in Ge, on single acceptors, on interstitial hydrogen and on 3d metals. The tests of the method as it's run here weren't blind: the calculation, and our rules for which values count, were refined after results on those cases had been seen, though nothing was fitted to them. In earlier blind tests against measurement, all three passed our mark on hydrogen and missed it on single donors, and r²SCAN passed it on 3d metals and missed it on single acceptors. A level in the gap is never negative, so the tally of signs says nothing here."], "members": [{"member": "MoTe2 (P6_3/mmc)", "r²SCAN+rVV10": 0.25, "HSE06": 0.43, "DD-RSH-CAM": 0.41}, {"member": "MoSe2 (P6_3/mmc)", "r²SCAN+rVV10": 0.3, "HSE06": 0.41, "DD-RSH-CAM": 0.41}, {"member": "MoS2 (P6_3/mmc)", "r²SCAN+rVV10": 0.34, "HSE06": 0.34, "DD-RSH-CAM": 0.38}, {"member": "MoS2 (R3m)", "note": "A spread carrier makes it less sure in HSE06 and DD-RSH-CAM.", "r²SCAN+rVV10": 0.18, "HSE06": 0.28, "DD-RSH-CAM": 0.31}], "agreement": {"margin": 0.05, "all methods": {"on_each_member's_sign": {"agree": 4, "disagree": 0}, "on_each_pair's_order": {"agree": 3, "disagree": 1, "too_close_to_tell": 2}}, "HSE06 against r²SCAN+rVV10": {"on_each_member's_sign": {"agree": 4, "disagree": 0}, "on_each_pair's_order": {"agree": 3, "disagree": 1, "too_close_to_tell": 2}, "mean_difference": 0.0975, "mean_absolute_difference_as_percent_of_the_mean_size": 36.4, "mean_absolute_difference_in_changes_between_members_as_percent_of_their_mean_size": 103.8}, "DD-RSH-CAM against r²SCAN+rVV10": {"on_each_member's_sign": {"agree": 4, "disagree": 0}, "on_each_pair's_order": {"agree": 3, "disagree": 0, "too_close_to_tell": 3}, "mean_difference": 0.11, "mean_absolute_difference_as_percent_of_the_mean_size": 41.1, "mean_absolute_difference_in_changes_between_members_as_percent_of_their_mean_size": 71.7}}}, {"quantity": "the acceptor level, at which it turns negative, in eV above the valence-band top", "methods_and_checks": ["Each member is one guest atom in a supercell at one k-point, corrected for the cell's size, and usually by a larger cell in r²SCAN, which in narrow gaps has four. With VASP its structures were searched for in PBEsol and relaxed in r²SCAN, with rVV10 where that is named. The hybrids HSE06 and DD-RSH-CAM, in our DFT code, start mainly from those and from each other's, and r²SCAN's levels are set against HSE06's band edges, so the three aren't independent. Spin–orbit coupling is left out. Where an element has several sites, members may be on different ones. A value that isn't settled is left out, and the members' own records have further doubts. On 104 measured levels r²SCAN was 14% of the gap off on average, which passed our mark. It missed on 3d metals on a site and in Ge. On 105 measured levels HSE06 was 13% of the gap off on average, which passed our mark. It missed on 3d metals on a site, on interstitials and in Ge. On 98 measured levels DD-RSH-CAM was 16% of the gap off on average, which passed our mark. It missed on 3d metals on a site, on interstitials, in Ge, on single acceptors, on interstitial hydrogen and on 3d metals. The tests of the method as it's run here weren't blind: the calculation, and our rules for which values count, were refined after results on those cases had been seen, though nothing was fitted to them. In earlier blind tests against measurement, all three passed our mark on hydrogen and missed it on single donors, and r²SCAN passed it on 3d metals and missed it on single acceptors. A level in the gap is never negative, so the tally of signs says nothing here."], "members": [{"member": "MoTe2 (P6_3/mmc)", "r²SCAN+rVV10": 1.18, "HSE06": 1.0, "DD-RSH-CAM": 0.96}, {"member": "MoSe2 (P6_3/mmc)", "r²SCAN+rVV10": 1.35, "HSE06": 1.27, "DD-RSH-CAM": 1.24}, {"member": "MoS2 (P6_3/mmc)", "r²SCAN+rVV10": 1.45, "HSE06": 1.34, "DD-RSH-CAM": 1.36}, {"member": "MoS2 (R3m)", "note": "None was found in r²SCAN+rVV10 and HSE06. None is counted, though there may be one, in DD-RSH-CAM."}], "agreement": {"margin": 0.05, "all methods": {"on_each_member's_sign": {"agree": 3, "disagree": 0}, "on_each_pair's_order": {"agree": 3, "disagree": 0}}, "HSE06 against r²SCAN+rVV10": {"on_each_member's_sign": {"agree": 3, "disagree": 0}, "on_each_pair's_order": {"agree": 3, "disagree": 0}, "mean_difference": -0.123, "mean_absolute_difference_as_percent_of_the_mean_size": 9.3, "mean_absolute_difference_in_changes_between_members_as_percent_of_their_mean_size": 37.0}, "DD-RSH-CAM against r²SCAN+rVV10": {"on_each_member's_sign": {"agree": 3, "disagree": 0}, "on_each_pair's_order": {"agree": 3, "disagree": 0}, "mean_difference": -0.14, "mean_absolute_difference_as_percent_of_the_mean_size": 10.6, "mean_absolute_difference_in_changes_between_members_as_percent_of_their_mean_size": 48.1}}}, {"quantity": "formation energy from the elements at 0 K, with the Fermi level in mid-gap, in eV", "methods_and_checks": ["The guest comes from its element at 0 K, and any atom that it replaces returns to its own, so no compound limits their chemical potentials. The Fermi level is in the middle of HSE06's gap, and each method has its own lowest charge there. The elements have r²SCAN's structures and magnetic orders in each method, but for weak moments and moves worth under 0.05 eV, and any change that r²SCAN found in a larger supercell is added in each. Unless it's noted otherwise, the r²SCAN and rev-vdW-DF2 values are VASP's, shifted by our DFT code's difference from it on single points in r²SCAN. The HSE06 value comes from the same code and supercells as its levels, with no dispersion forces. The rev-vdW-DF2 value comes from single points in VASP on r²SCAN's structures and spins, at each charge within 0.5 eV of the lowest in r²SCAN. HSE06's and rev-vdW-DF2's formation energies haven't been checked against measurements."], "members": [{"member": "MoTe2 (P6_3/mmc)", "note": "HSE06's value rests on elemental Mo and Re, and a hybrid is poorly suited to a metal with partly filled d bands.", "r²SCAN+rVV10": 1.14, "HSE06": 1.15, "rev-vdW-DF2": 1.16}, {"member": "MoSe2 (P6_3/mmc)", "note": "HSE06's value rests on elemental Mo and Re, and a hybrid is poorly suited to a metal with partly filled d bands.", "r²SCAN+rVV10": 1.46, "HSE06": 1.43, "rev-vdW-DF2": 1.42}, {"member": "MoS2 (P6_3/mmc)", "note": "HSE06's value rests on elemental Mo and Re, and a hybrid is poorly suited to a metal with partly filled d bands.", "r²SCAN+rVV10": 1.59, "HSE06": 1.54, "rev-vdW-DF2": 1.6}, {"member": "MoS2 (R3m)", "note": "HSE06's value rests on elemental Mo and Re, and a hybrid is poorly suited to a metal with partly filled d bands.", "r²SCAN+rVV10": 1.6, "HSE06": 1.56, "rev-vdW-DF2": 1.61}], "agreement": {"margin": 0.1, "all methods": {"on_each_member's_sign": {"agree": 4, "disagree": 0}, "on_each_pair's_order": {"agree": 5, "disagree": 0, "too_close_to_tell": 1}}, "HSE06 against r²SCAN+rVV10": {"on_each_member's_sign": {"agree": 4, "disagree": 0}, "on_each_pair's_order": {"agree": 5, "disagree": 0, "too_close_to_tell": 1}, "mean_difference": -0.0275, "mean_absolute_difference_as_percent_of_the_mean_size": 2.2, "mean_absolute_difference_in_changes_between_members_as_percent_of_their_mean_size": 12.6}, "rev-vdW-DF2 against r²SCAN+rVV10": {"on_each_member's_sign": {"agree": 4, "disagree": 0}, "on_each_pair's_order": {"agree": 5, "disagree": 0, "too_close_to_tell": 1}, "mean_difference": 0.0, "mean_absolute_difference_as_percent_of_the_mean_size": 1.4, "mean_absolute_difference_in_changes_between_members_as_percent_of_their_mean_size": 11.9}}}]}